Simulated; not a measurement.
{"formula": "V9GaGeSi", "space_group": "Pmm2", "property": "relaxed structure and formation energy", "method": {"name": "r²SCAN", "program": "dft", "known_error": "On magnetic metals in our tests, it missed measured formation enthalpies by 0.08 eV per atom and volumes by 2% on average. Its competing phases and elements may have used any of our builds. Put on one zero, their energies agreed within 0.13 meV per atom in nine of ten, but about one magnetic run in fifty ended in another state."}, "notes": ["A learned potential took the relaxation's first steps, and DFT finished it. No distortion of lower symmetry was looked for, except any that an order of spins or orbitals brings, so the crystal may be unstable against one.", "The hull is built from a list of measured and predicted phases of these elements, in the same method. Most of those were relaxed by a learned potential and then loosely by DFT, which in a few left the potential's cell as it was.", "In our tests the cohesive energies of 22 transition metals missed by 0.4 eV per atom on average, and a compound carries its elements' errors in proportion.", "The states at the Fermi level are averaged over about 0.1 eV.", "A label such as V1 counts that element's sites, in the structure's order.", "Our list of phases has no other structure of this formula, so none was compared.", "The relaxed crystal is itself among the listed phases, one from the Materials Project."], "caution": "Some of these results are doubtful; see the notes after them.", "structure": {"cell": {"a": 4.726, "b": 4.721, "c": 14.17}, "sites": [["V", "1a", 0, 0, 0], ["V", "1a", 0, 0, 0.1631], ["V", "1a", 0, 0, 0.3289], ["V", "1a", 0, 0, 0.4958], ["V", "1a", 0, 0, 0.6645], ["V", "1a", 0, 0, 0.8317], ["V", "2f", 0.2475, 0.5, 0.4099], ["V", "2f", 0.2503, 0.5, 0.7473], ["V", "2f", 0.2554, 0.5, 0.0841], ["V", "2h", 0.5, 0.2454, 0.9175], ["V", "2h", 0.5, 0.2475, 0.5804], ["V", "2h", 0.5, 0.2549, 0.2446], ["Ga", "1b", 0, 0.5, 0.5792], ["Ga", "1b", 0, 0.5, 0.9155], ["Ge", "1c", 0.5, 0, 0.4122], ["Ge", "1c", 0.5, 0, 0.7484], ["Si", "1b", 0, 0.5, 0.2467], ["Si", "1c", 0.5, 0, 0.0816]], "relaxed_in": "r²SCAN", "before_relaxation": {"source": "a calculated one from the Materials Project", "space_group": "Pmm2", "cell": {"a": 4.765, "b": 4.769, "c": 14.193}, "sites": [["V", "1a", 0, 0, 0], ["V", "1a", 0, 0, 0.1639], ["V", "1a", 0, 0, 0.3301], ["V", "1a", 0, 0, 0.4977], ["V", "1a", 0, 0, 0.6649], ["V", "1a", 0, 0, 0.832], ["V", "2f", 0.2504, 0.5, 0.4112], ["V", "2f", 0.2541, 0.5, 0.7481], ["V", "2f", 0.2568, 0.5, 0.0849], ["V", "2h", 0.5, 0.2481, 0.9178], ["V", "2h", 0.5, 0.2504, 0.5812], ["V", "2h", 0.5, 0.255, 0.2455], ["Ga", "1b", 0, 0.5, 0.5805], ["Ga", "1b", 0, 0.5, 0.9159], ["Ge", "1c", 0.5, 0, 0.4135], ["Ge", "1c", 0.5, 0, 0.7487], ["Si", "1b", 0, 0.5, 0.2479], ["Si", "1c", 0.5, 0, 0.0821]]}}, "values": {"formation_energy_eV_per_atom": -0.372, "energy_above_hull_meV_per_atom": 19, "cohesive_energy_eV_per_atom": 4.82, "band_gap_eV": 0.0, "states_at_fermi_level_per_eV_per_atom": 1.13, "unenhanced_sommerfeld_coefficient_mJ_per_K2_per_mol_of_atoms": 2.66, "density_g_per_cm3": 6.61, "volume_Å3_per_atom": 13.17, "magnetic_order": "ferromagnetic", "kind_of_order_is_decided_in_this_method": false, "net_moment_μB_per_formula_unit": 2.94, "dimensions_of_bonding": 3, "is_polar": true, "nearest_neighbours_Å": {"V–V": 2.31, "V–Si": 2.59, "V–Ga": 2.64, "V–Ge": 2.64}, "neighbours": {"V1": "10 V (2 at 2.31 to 2.38 and 8 at 2.88 to 2.91 Å), 2 Si at 2.63 Å and 2 Ga at 2.65 Å", "V2": "10 V (2 at 2.31 to 2.35 and 8 at 2.88 to 2.89 Å) and 4 Si (2 at 2.63 and 2 at 2.64 Å)", "V3": "10 V (2 at 2.35 to 2.36 and 8 at 2.87 to 2.91 Å), 2 Si at 2.63 Å and 2 Ge at 2.64 Å", "V4, V5, V6, V8 and V11": "10 V (2 at 2.34 to 2.39 and 8 at 2.89 to 2.95 Å), 2 Ga at 2.64 to 2.66 Å and 2 Ge at 2.64 to 2.66 Å", "V7": "10 V (2 at 2.34 to 2.39 and 8 at 2.87 to 2.95 Å), 1 Si at 2.59 Å, 2 Ge at 2.65 Å and 1 Ga at 2.67 Å", "V9": "10 V (2 at 2.31 to 2.41 and 8 at 2.80 to 2.91 Å), 3 Si (1 at 2.60 and 2 at 2.63 Å) and 1 Ga at 2.68 Å", "V10": "10 V (2 at 2.32 to 2.40 and 8 at 2.88 to 2.94 Å), 1 Si at 2.60 Å, 2 Ga at 2.65 Å and 1 Ge at 2.66 Å", "V12": "10 V (2 at 2.31 to 2.41 and 8 at 2.80 to 2.91 Å), 3 Si (1 at 2.60 and 2 at 2.63 Å) and 1 Ge at 2.66 Å", "Ga1 and Ga2": "12 V at 2.64 to 2.68 Å [icosahedron]", "Ge1 and Ge2": "12 V at 2.64 to 2.66 Å [icosahedron]", "Si1 and Si2": "12 V at 2.59 to 2.64 Å [icosahedron]"}, "lowest_mixture_of_other_formulas": [{"formula": "V6GeSi", "space_group": "Pm-3", "share_of_atoms": 0.667, "formation_energy_eV_per_atom": -0.449, "structure_is_from": "the Materials Project"}, {"formula": "V3Ga", "space_group": "Fm-3m", "share_of_atoms": 0.333, "formation_energy_eV_per_atom": -0.278, "structure_is_from": "our own calculations"}], "energy_above_that_mixture_meV_per_atom": 19}, "notes_on_the_results": {"notes": ["The formation energy is relative to bcc V, α-Ga, diamond Ge and diamond Si.", "The magnetic order is undecided, since the lowest states are too close to rank with confidence. DFT often gives a metal weak moments that the real one lacks, so this one's may not be real."]}, "run_times": {"relaxation_and_ground_state": ["The learned potential PET-OMat, first guess at the structure, which DFT may not use (24 atoms): 9 s on 4 vCPUs (Intel Xeon).", "r²SCAN single point, 2 runs (24 atoms): 40 s (96 k-points, light settings) and 55 s (32 k-points, spin-polarised) on 4 vCPUs (Intel Xeon).", "r²SCAN single point, 57 runs (spin-polarised): from 30 s (24 atoms, 96 k-points, light settings) to 4.8 min (48 atoms, 144 k-points) on 16 vCPUs, summing to 79 min.", "r²SCAN relaxation, 3 runs (spin-polarised): from 1.8 min (24 atoms, 120 k-points, 5 steps) to 12 min (48 atoms, 144 k-points, 6 steps) on 16 vCPUs (Intel Xeon), summing to 26 min.", "r²SCAN single point, 2 runs (24 atoms, 96 k-points, spin-polarised, light settings): 2.9 to 8.7 min each on 16 vCPUs (Intel Xeon).", "r²SCAN single point with band energies (24 atoms, 288 k-points, bands at 148 k-points, spin-polarised): 2.6 min on 16 vCPUs (Intel Xeon).", "Together these used 32 vCPU-hours."]}}